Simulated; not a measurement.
{"formula": "RbIrF6", "space_group": "R-3m", "property": "refractive index and optical absorption", "method": {"name": "r²SCAN by independent particles, moved to HSE06's gap, without excitons, local fields, phonons or spin–orbit coupling", "program": "dft", "known_error": "We have no test on magnets, and in our tests on 54 other crystals with direct gaps over 1.2 eV, it missed the refractive index measured below the gap by 3% on average."}, "notes": ["Spin–orbit coupling, which is left out, may change the gap and this spectrum.", "The onsets share the error of HSE06's gap. In our one test on a magnet of a 4d or 5d metal HSE06's gap was about 2 eV wider than the measured one, and in 44 magnetic insulators of 3d metals it missed by 0.7 eV on average.", "The remaining notes are on the crystal's structure and ground state.", "The magnetic orders were compared without spin–orbit coupling, which is strong on Ir, and can change which is lowest.", "r²SCAN can choose the wrong magnetic order, or give one to a crystal that really has none."], "caution": "Some of these results are doubtful; see the notes after them.", "values": {"refractive_index_at_long_wavelengths": 1.63, "electronic_permittivity": 2.66, "refractive_index_at_589_nm": 1.65, "refractive_index_at_589_nm_by_polarisation": {"across c": 1.66, "along c": 1.64}, "birefringence_at_long_wavelengths": 0.008, "birefringence_at_589_nm": 0.015, "abbe_number": null, "onset_of_direct_absorption_at_1_per_μm_eV": 2.54, "onset_above_band_gap_eV": 0.52, "onset_of_direct_absorption_at_10_per_μm_eV": 3.17, "direct_absorption_at_589_nm_per_μm": 0.076, "efficiency_of_an_ideal_solar_cell_0.5_μm_thick_by_direct_absorption_percent": 3.4}, "structure": {"cell": {"a": 7.763, "c": 7.515}, "sites": [["Rb", "3a", 0, 0, 0], ["Ir", "3b", 0, 0, 0.5], ["F", "18h", 0.1149, 0.8851, 0.6448]], "relaxed_in": "r²SCAN", "starting_structure": "a calculated one, made by putting other elements into a structure from the Materials Project or the Crystallography Open Database and relaxing it with the learned potential PET-OMat"}, "ground_state": {"method": "r²SCAN", "program": "dft", "energy_above_hull_meV_per_atom": 0, "magnetic_order": "antiferromagnetic"}, "notes_on_the_results": {"notes": ["Every transition is moved up by 1.52 eV, which makes the least direct gap 2.02 eV, as in HSE06. That is also its band gap.", "The transition across r²SCAN's least direct gap is forbidden or nearly so: its Kane energy 2|p|²/m is under 0.01 eV. No transition at that point up to 3.0 eV higher has a mean Kane energy of 1 eV.", "Direct absorption that is under 1 per μm, but can still matter in a thick piece, begins at the least direct gap of 2.02 eV.", "Some polarisation reaches 1 per μm at 2.02 eV, but from 2.08 to 2.53 eV none does, and only at 2.55 eV do they all. By axis, it is first reached at 2.53 eV across c and 2.02 eV along c. In between, the strongest absorption falls back to 0.00 per μm, at 2.23 eV.", "Up to 9 eV, the mean ε₂, smoothed by 0.1 eV, has peaks of 0.12 at 2.6 eV, 0.69 at 3.2 eV, 6.3 at 5.5 eV and 0.62 at 6.7 eV.", "Light of 589 nm lies above the direct gap, so the index there is the real part of a complex one, which we haven't tested and which can change fast with the wavelength. The mean index rises by 0.1074 from 656 to 486 nm, for an Abbe number of 6.1, which doesn't count, since the crystal absorbs at or near those wavelengths.", "Sunlight (AM1.5G) offers 14.2 mA/cm² above the band gap of 2.02 eV, of which a film 500 nm thick on a mirror, with no reflection at its front, absorbs 2.2. With only the radiative loss of a perfect absorber with that gap, a film's efficiency would be 3.4%. That is as uncertain as the absorption near the edge.", "The shift exceeds the gap that it corrects, so the strength of the absorption near the edge is uncertain. Where that absorption is strong, the index is uncertain too, even at long wavelengths. In a magnet one shift for all transitions is crude, and those within an ion's own shell, which colour many such crystals, are missing. If p, d or f levels of Ir form a band edge, spin–orbit coupling mixes them, which can brighten a weak or forbidden transition, though not one that parity forbids, and can shrink the spread between polarisations.", "A weaker band lies below the main absorption, and the onset at 1 per μm may be either's.", "The remaining notes are on the crystal's structure and ground state.", "Without a U, the gap in r²SCAN of a compound with moments on an open d shell can be several times too narrow.", "By the formula's charges, its Ir has four 5d electrons, and in an octahedron spin–orbit coupling usually leaves such an ion with no moment (J = 0). So the real crystal may well have no moments on Ir, and no order of them. In our tests K₂OsBr₆ and Ba₂YIrO₆ kept their moments even with the coupling, though both are really non-magnetic (Warzanowski et al., doi:10.1103/PhysRevB.108.125120, 2023; and Hammerath et al., arXiv:1707.06027, 2017)."]}, "run_times": {"this_property": ["HSE06 single point with band energies (16 atoms, 3×3×3 k-mesh, bands at 3 k-points, spin-polarised): 22 s on 16 vCPUs (AMD EPYC).", "r²SCAN single point with independent-particle optics (16 atoms, 175 k-points, 132 bands, k·p interpolation between the k-points, spin-polarised): 19 s on 16 vCPUs (AMD EPYC).", "r²SCAN single point with independent-particle optics (16 atoms, 175 k-points, 1 k-point for the optics, 30 empty bands, spin-polarised): 12 s on 16 vCPUs (AMD EPYC).", "Together these used 14 vCPU-minutes."]}}